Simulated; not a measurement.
{"series": "Core levels after a step on bare Si(100), with buckled dimers (p(2×2)): SiMe₃L dissociates at its bond to L", "what_changes": "the ligand L", "about": "These values are gathered from the members' own records, and the series may have further members that aren't given here. A pair of members is compared in the methods that have both. The methods disagree on it if two put it in opposite orders, each by more than any stated margin, and it's otherwise too close to tell if one is within that margin. Signs are counted likewise. A percentage is null where the mean size is within the margin. Agreement between methods doesn't show that they're right.", "quantities": [{"quantity": "Si 2p3/2 binding energy from the clean face's vacuum level, in eV", "methods_and_checks": ["Plane-wave PAW DFT in VASP 6.6.1, as the difference of total energies with and without a core hole, corrected on a surface for the hole's periodic images. Each functional takes the same structure, which r²SCAN+rVV10 in our DFT code relaxed, mostly from a learned potential's proposal. Each element's binding energies are tied to one measured line, so the functionals' agreement on their size shows little, and it's their changes between members that test them. The runs have a frozen core, and on our test molecules r²SCAN's 2p shifts of Al, Si, P and S were on average 6 to 7% larger than all-electron PySCF's, by up to 0.6 eV, and some metals' were off by as large a share or more. A small shift whose initial- and final-state parts nearly cancel can be off by a larger one. A member with unlike atoms of an element gives the sort that its note names. Unless the quantity names an element, that atom can be of another element from one member to the next, as the one that binds comes first. Outside metals each face has its own zero, its vacuum level, so a change of binding energy between faces includes that of their potentials, and spectra wouldn't show it as it stands. Members can differ in their site and coverage, and their own records have the known errors."], "members": [{"member": "Cl", "note": "2p3/2 of Si in C3H9Si, bonded to 3 C, and to Si of the surface; its sort is unchecked against measurements", "r²SCAN": 104.82, "HSE06": 104.83, "PBEsol": 104.82}, {"member": "NMe₂", "note": "2p3/2 of Si in C3H9Si, bonded to 3 C, and to Si of the surface; its sort is unchecked against measurements", "r²SCAN": 104.94, "HSE06": 104.94, "PBEsol": 104.93}], "agreement": {"margin": 0.1, "all methods": {"on_each_member's_sign": {"agree": 2, "disagree": 0}, "on_each_pair's_order": {"agree": 1, "disagree": 0}}, "HSE06 against r²SCAN": {"on_each_member's_sign": {"agree": 2, "disagree": 0}, "on_each_pair's_order": {"agree": 1, "disagree": 0}, "mean_difference": 0.005, "mean_absolute_difference_as_percent_of_the_mean_size": 0.0, "mean_absolute_difference_in_changes_between_members_as_percent_of_their_mean_size": 8.3}, "PBEsol against r²SCAN": {"on_each_member's_sign": {"agree": 2, "disagree": 0}, "on_each_pair's_order": {"agree": 1, "disagree": 0}, "mean_difference": -0.005, "mean_absolute_difference_as_percent_of_the_mean_size": 0.0, "mean_absolute_difference_in_changes_between_members_as_percent_of_their_mean_size": 8.3}}}, {"quantity": "C 1s binding energy from the clean face's vacuum level, in eV", "methods_and_checks": ["Plane-wave PAW DFT in VASP 6.6.1, as the difference of total energies with and without a core hole, corrected on a surface for the hole's periodic images. Each functional takes the same structure, which r²SCAN+rVV10 in our DFT code relaxed, mostly from a learned potential's proposal. Each element's binding energies are tied to one measured line, so the functionals' agreement on their size shows little, and it's their changes between members that test them. The runs have a frozen core, and on our test molecules r²SCAN's 2p shifts of Al, Si, P and S were on average 6 to 7% larger than all-electron PySCF's, by up to 0.6 eV, and some metals' were off by as large a share or more. A small shift whose initial- and final-state parts nearly cancel can be off by a larger one. A member with unlike atoms of an element gives the sort that its note names. Unless the quantity names an element, that atom can be of another element from one member to the next, as the one that binds comes first. Outside metals each face has its own zero, its vacuum level, so a change of binding energy between faces includes that of their potentials, and spectra wouldn't show it as it stands. Members can differ in their site and coverage, and their own records have the known errors."], "members": [{"member": "Cl", "note": "1s of C in C3H9Si, bonded to 3 H and Si; its sort is unchecked against measurements", "r²SCAN": 289.0, "HSE06": 289.0, "PBEsol": 289.0}, {"member": "NMe₂", "note": "1s of C in C3H9Si, bonded to 3 H and Si; its sort is unchecked against measurements", "r²SCAN": 289.24, "HSE06": 289.24, "PBEsol": 289.22}], "agreement": {"margin": 0.1, "all methods": {"on_each_member's_sign": {"agree": 2, "disagree": 0}, "on_each_pair's_order": {"agree": 1, "disagree": 0}}, "HSE06 against r²SCAN": {"on_each_member's_sign": {"agree": 2, "disagree": 0}, "on_each_pair's_order": {"agree": 1, "disagree": 0}, "mean_difference": 0.0, "mean_absolute_difference_as_percent_of_the_mean_size": 0.0, "mean_absolute_difference_in_changes_between_members_as_percent_of_their_mean_size": 0.0}, "PBEsol against r²SCAN": {"on_each_member's_sign": {"agree": 2, "disagree": 0}, "on_each_pair's_order": {"agree": 1, "disagree": 0}, "mean_difference": -0.01, "mean_absolute_difference_as_percent_of_the_mean_size": 0.0, "mean_absolute_difference_in_changes_between_members_as_percent_of_their_mean_size": 8.3}}}, {"quantity": "shift from the substrate's own line, of a surface atom that the species has changed, in eV", "methods_and_checks": ["Plane-wave PAW DFT in VASP 6.6.1, as the difference of total energies with and without a core hole, corrected on a surface for the hole's periodic images. Each functional takes the same structure, which r²SCAN+rVV10 in our DFT code relaxed, mostly from a learned potential's proposal. Each element's binding energies are tied to one measured line, so the functionals' agreement on their size shows little, and it's their changes between members that test them. The runs have a frozen core, and on our test molecules r²SCAN's 2p shifts of Al, Si, P and S were on average 6 to 7% larger than all-electron PySCF's, by up to 0.6 eV, and some metals' were off by as large a share or more. A small shift whose initial- and final-state parts nearly cancel can be off by a larger one. A member with unlike atoms of an element gives the sort that its note names. Unless the quantity names an element, that atom can be of another element from one member to the next, as the one that binds comes first. Outside metals each face has its own zero, its vacuum level, so a change of binding energy between faces includes that of their potentials, and spectra wouldn't show it as it stands. Members can differ in their site and coverage, and their own records have the known errors."], "members": [{"member": "Cl", "note": "2p3/2 of surface Si bonded to 3 Si, and to Cl of the species; its sort is unchecked against measurements", "r²SCAN": 0.81, "HSE06": 0.82, "PBEsol": 0.74}, {"member": "NMe₂", "note": "2p3/2 of surface Si bonded to 3 Si, and to N of the species; its sort is unchecked against measurements", "r²SCAN": 0.44, "HSE06": 0.45, "PBEsol": 0.39}], "agreement": {"margin": 0.1, "all methods": {"on_each_member's_sign": {"agree": 2, "disagree": 0}, "on_each_pair's_order": {"agree": 1, "disagree": 0}}, "HSE06 against r²SCAN": {"on_each_member's_sign": {"agree": 2, "disagree": 0}, "on_each_pair's_order": {"agree": 1, "disagree": 0}, "mean_difference": 0.01, "mean_absolute_difference_as_percent_of_the_mean_size": 1.6, "mean_absolute_difference_in_changes_between_members_as_percent_of_their_mean_size": 0.0}, "PBEsol against r²SCAN": {"on_each_member's_sign": {"agree": 2, "disagree": 0}, "on_each_pair's_order": {"agree": 1, "disagree": 0}, "mean_difference": -0.06, "mean_absolute_difference_as_percent_of_the_mean_size": 9.6, "mean_absolute_difference_in_changes_between_members_as_percent_of_their_mean_size": 5.4}}}]}